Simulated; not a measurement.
{"formula": "BiTaF8", "space_group": "P2_1/m", "property": "quasiparticle band gap", "method": {"name": "G₀W₀ from r²SCAN, without phonons or spin–orbit coupling, but for the values that name the coupling", "program": "dft", "known_error": "We have no test on such halides, and in our tests on 47 oxides of early transition metals G₀W₀ from r²SCAN was 0.3 eV wider than the measured band gaps on average, and 1.2 above the edges of absorption."}, "notes": ["For the gap with spin–orbit coupling, each band edge is moved as the coupling moves it in r²SCAN.", "Excitons absorb light below this gap: in our calculations on halides by 0.1 eV in a network with a narrow gap, as in PbI₂, and by 0.5 to 2.3 eV where the gap is wide or the complexes are separate, as in NaCl, LiF and Cs₂TiBr₆.", "The DFT code gives the quasiparticle levels, and our own scripts extrapolate them in plane waves and k-points and interpolate them onto a denser mesh of k-points.", "Coordinates of k are in the reciprocal axes of the conventional cell."], "structure": {"cell": {"a": 6.305, "b": 6.737, "c": 7.089, "beta": 104.58}, "sites": [["Bi", "2e", 0.0712, 0.25, 0.4247], ["Ta", "2e", 0.6896, 0.25, 0.8152], ["F", "2e", 0.4525, 0.25, 0.9244], ["F", "2e", 0.5016, 0.25, 0.5605], ["F", "2e", 0.8842, 0.25, 0.0727], ["F", "2e", 0.9575, 0.25, 0.7157], ["F", "4f", 0.196, 0.5338, 0.6097], ["F", "4f", 0.2777, 0.029, 0.2019]], "relaxed_in": "r²SCAN+rVV10", "starting_structure": "a guess, made by putting other elements into another crystal's structure, and relaxing or resizing it with learned potentials"}, "values": {"band_gap_eV": 8.26, "gap_type": "indirect, but nearly direct", "valence_top_at": "zone-boundary point k = (0.5, 0, 0)", "conduction_bottom_at": "near k = (0.28, 0, −0.2)", "least_direct_gap_eV": 8.34, "least_direct_gap_at": "near k = (0.33, 0, −0.12)", "numerical_error_eV": 0.08, "quasiparticle_weight_at_valence_top": 0.8, "quasiparticle_weight_at_conduction_bottom": 0.83, "gap_between_the_same_states_in_r²SCAN_eV": 5.16, "gap_between_the_same_states_with_bare_exchange_eV": 15.4, "band_gap_with_spin_orbit_eV": 7.88, "conduction_bottom_with_spin_orbit_at": "near k = (0.31, 0.01, −0.13)", "least_direct_gap_with_spin_orbit_eV": 7.94}, "ground_state": {"method": "r²SCAN+rVV10", "program": "dft", "energy_above_hull_meV_per_atom": 10, "band_gap_eV": 5.15, "band_gap_with_spin_orbit_eV": 4.76, "magnetic_order": "none"}, "notes_on_the_results": {"notes": ["G₀W₀ starts from r²SCAN without rVV10, whose gap on this structure is 5.16 eV.", "On 27 k-points, with the screening and the empty bands cut off at 100 eV, G₀W₀'s gap is an unconverged 8.01 eV. Extrapolating the mesh, from 12 and 27 points, changes that by −0.01 eV. Extrapolating the basis, by runs with harder PAW files and cutoffs of up to 260 eV on a coarser mesh, and by a remainder that is fitted to higher cutoffs in small cells, changes it by +0.26 eV. An edge lies between the mesh's points, where the correction is interpolated. The numerical error is about ±0.08 eV, mostly from the basis.", "Leaving out phonons usually makes so wide a gap wider than the real one, but G₀W₀ itself can fall short here, and the two errors then partly cancel: against measured gaps with the phonons' narrowing removed, G₀W₀ from r²SCAN was 0.3 eV too narrow in MgO and 0.9 in LiF."]}, "run_times": {"this_property": ["G₀W₀@r²SCAN quasiparticle energies with their ground state, 3 runs (20 atoms): from 21 s (12 k-points, 746 bands, 100 eV screening cutoff) to 93 s (2 k-points, 2,880 bands, 260 eV screening cutoff) on 16 vCPUs (Intel Xeon), summing to 2.6 min.", "G₀W₀@r²SCAN quasiparticle energies with their ground state, 3 runs (20 atoms, 2 k-points): from 14 s (746 bands, 100 eV screening cutoff) to 98 s (1,509 bands, 165 eV screening cutoff) on 4 vCPUs (Intel Xeon), summing to 2.6 min.", "r²SCAN+rVV10 single point with band energies (20 atoms, 36 k-points, bands at 12 k-points): 7 s on 16 vCPUs (Intel Xeon).", "r²SCAN+rVV10 single point with band energies (20 atoms, 36 k-points, bands at 4 k-points): 15 s on 4 vCPUs (Intel Xeon).", "r²SCAN single point (20 atoms, 36 k-points): 11 s on 4 vCPUs (AMD EPYC).", "r²SCAN single point (20 atoms, 126 k-points): 10 s on 16 vCPUs (AMD EPYC).", "r²SCAN single point with band energies (20 atoms, 36 k-points, bands at 100 k-points): 10 s on 16 vCPUs (AMD EPYC).", "r²SCAN single point with band energies, 2 runs (20 atoms, 36 k-points): 15 s (bands at 11 k-points) and 16 s (bands at 22 k-points) on 4 vCPUs (AMD EPYC).", "r²SCAN+SOC single point with band energies (20 atoms, 36 k-points, with a search for the band edges over many further k-points): 19 s on 16 vCPUs (Intel Xeon).", "r²SCAN single point with band energies (20 atoms, 36 k-points, bands at 3 k-points): 12 s on 4 vCPUs (Intel Xeon).", "Together these used 69 vCPU-minutes."]}}